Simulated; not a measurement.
{"material": "GaN with Gd on 33.3% of the cation sites, as a (0001) film at +2% biaxial strain", "wanted": "its permittivity, stiffness and piezoelectric constants", "series": ["GaN with 16 X on cation sites, in a cell of 48 formula units, as a film at +2% strain: the element X changes", "GaN with n Gd on cation sites, in a cell of 48 formula units, as a film at +2% strain: the number n changes", "GaN with 16 Gd on cation sites, in a cell of 48 formula units, as a film: the strain changes"], "method": "Plane-wave PAW DFT in our DFT code, at 0 K, in a neutral periodic cell of 48 formula units, Ga32Gd16N48, with a smooth cutoff centred at 570 eV (510 in HSE06). Structures were searched with the learned potential PET-MAD, and relaxed on the forces of r²SCAN+rVV10. The cations are in one fixed quasi-random arrangement. The film is a bulk cell with no surfaces, whose plane is held at this strain from the same composition's stress-free wurtzite phase (positive is tensile). Its height is free. The 4f shell of Gd is held in the core. Values in r²SCAN, PBEsol and LDA are each relaxed again in that functional, on its own lattice. Gaps are between the last filled and the first empty level on four k-points that include Γ, after a search for lower electronic states, and HSE06's are on the r²SCAN+rVV10 structures. Optical permittivities and Born charges are by perturbation theory, on k-points that our DFT code refines. The ions' harmonic response, the stiffness and the Berry phases are by finite differences on a shifted 2×2×2 k-mesh.", "definitions": "Permittivities are relative and at fixed strain, stiffnesses are at fixed field, and piezoelectric constants are the proper ones. All are those of one domain, with no part from moving walls, hopping defects or a change of phase. Axis 3 is c, from a cation to the anion that it bonds along c, and the tensors are averaged about it. d33f = e33/C33 and e31f = e31 − e33·C13/C33 are a clamped film's, kt² = e33²/(e33² + ε₀·ε33·C33), and the sound speed is the longitudinal one at open circuit. Stiffnesses are the slopes of the stress in the strained state, and C13 is that of σ3. The effective polar frequency is that at which one vibration with all the Born charges' strength would give the ions' part of the permittivity. The shifts are means along axis 3, for a field or a strain along it, and linearity is tested only there. Coordinations are Hoppe's effective ones.", "known_errors": ["Mean errors of r²SCAN+rVV10 against measurements at room temperature, with marks that were set beforehand: undoped wurtzites' stiffness, 5% on 15 values (mark 10%); undoped wurtzites' piezoelectric constants, 17% on 6 values (mark 20%); undoped wurtzites' static permittivity, 8% on 5 values (mark 15%); d33 in wurtzite alloys other than AlScN, 57% on 4 values (mark 30%), which misses; their gain in d33, 37% on 6 changes with doping (mark 50%); wurtzites' optical permittivity, 12% on 11 values (mark 10%) and 37% on 5 changes with doping (mark 50%), which misses.", "For GaN alone, the sizes were off by these amounts: static permittivity +0 to +1% (2 values); stiffness −2 to +5% (5 values); optical permittivity +1% (1 value).", "Most alloys' measured values are films' or resonators', and laboratories differ by up to about half, so that error may not all be the method's. Strained films, GaN's piezoelectric constants and hosts other than AlN, GaN and ZnO weren't checked against measurements.", "Against denser k-meshes, in three alloys, the semilocal permittivities, stiffnesses and e33 moved by 0.2% at most, and the shears' e by under 2%.", "In 8 polar cells VASP, along our DFT code's patterns of shifts, differed on average by 12.6% in the ions' part of ε33, 1.2% in e33 and 0.3% in C33.", "In 12 nitride alloys, the standard deviation between two or three quasi-random arrangements was 0 to 8% in e33, 1 to 12% in d33f and 0 to 5% in ε33."], "phases": {"wurtzite": {"static_permittivity_33": {"r²SCAN+rVV10": 16.38, "r²SCAN": 16.62, "PBEsol": 17.42, "LDA": 16.77}, "static_permittivity_11": {"r²SCAN+rVV10": 12.55, "r²SCAN": 12.7, "PBEsol": 13.13, "LDA": 12.73}, "optical_permittivity_33": {"r²SCAN+rVV10": 6.32, "r²SCAN": 6.3, "PBEsol": 6.98, "LDA": 6.83}, "optical_permittivity_11": {"r²SCAN+rVV10": 6.36, "r²SCAN": 6.33, "PBEsol": 6.95, "LDA": 6.85}, "e33_C_per_m2": {"r²SCAN+rVV10": 1.91, "r²SCAN": 1.85, "PBEsol": 2.0, "LDA": 2.05}, "e31_C_per_m2": {"r²SCAN+rVV10": -0.55, "r²SCAN": -0.5, "PBEsol": -0.53, "LDA": -0.58}, "e15_C_per_m2": {"r²SCAN+rVV10": -0.24, "r²SCAN": -0.21, "PBEsol": -0.22, "LDA": -0.25}, "d33f_pm_per_V": {"r²SCAN+rVV10": 9.04, "r²SCAN": 8.92, "PBEsol": 10.19, "LDA": 9.77}, "e31f_C_per_m2": {"r²SCAN+rVV10": -1.51, "r²SCAN": -1.42, "PBEsol": -1.58, "LDA": -1.66}, "thickness_coupling_kt2_percent": {"r²SCAN+rVV10": 10.6, "r²SCAN": 10.1, "PBEsol": 11.7, "LDA": 11.9}, "C33_GPa": {"r²SCAN+rVV10": 211, "r²SCAN": 208, "PBEsol": 196, "LDA": 210}, "C11_GPa": {"r²SCAN+rVV10": 213, "r²SCAN": 211, "PBEsol": 206, "LDA": 219}, "C12_GPa": {"r²SCAN+rVV10": 112, "r²SCAN": 107, "PBEsol": 106, "LDA": 115}, "C13_GPa": {"r²SCAN+rVV10": 106, "r²SCAN": 103, "PBEsol": 103, "LDA": 111}, "C44_GPa": {"r²SCAN+rVV10": 66, "r²SCAN": 67, "PBEsol": 64, "LDA": 66}, "sound_speed_along_c_km_per_s": {"r²SCAN+rVV10": 5.87, "r²SCAN": 5.84, "PBEsol": 5.69, "LDA": 5.81}, "gap_eV": {"r²SCAN+rVV10": 1.97, "r²SCAN": 1.98, "PBEsol": 1.57, "LDA": 1.72, "HSE06": 2.74}, "lattice_constants_A": {"r²SCAN+rVV10": [3.472, 5.246], "r²SCAN": [3.481, 5.264], "PBEsol": [3.473, 5.235], "LDA": [3.441, 5.186]}, "what_explains_them_in_r²SCAN+rVV10": {"c_over_a": 1.511, "mean_u": 0.3967, "least_and_most_buckling_of_a_column_A": [0.23, 0.7], "volume_per_cation_site_A3": 27.39, "density_g_per_cm3": 6.845, "by_element": {"Ga": {"coordination": 3.9, "bond_A": 1.989, "bader_charge_e": 1.6, "born_charge_11_33_e": [2.76, 2.8], "shift_against_N_pm_per_MV_per_cm": 0.38, "shift_against_N_pm_per_percent_of_strain": 0.99}, "Gd": {"coordination": 4.1, "bond_A": 2.282, "bader_charge_e": 1.89, "born_charge_11_33_e": [3.17, 3.55], "shift_against_N_pm_per_MV_per_cm": 0.67, "shift_against_N_pm_per_percent_of_strain": 2.34}, "N": {"coordination": 3.5, "bond_A": 2.039, "bader_charge_e": -1.7, "born_charge_11_33_e": [-2.9, -3.05]}}, "mean_stress_in_the_plane_GPa": 4.4, "effective_polar_frequency_11_33_per_cm": [450, 371], "ions'_part_of_the_permittivity_33": {"linear": 10.05, "between fields of ±1 MV/cm": 10.07}, "with_the_ions_clamped": {"e33_C_per_m2": -0.76, "C33_GPa": 323}, "ions'_part_of_e33_C_per_m2": {"linear": 2.66, "between strains of ±0.5%": 2.66}}}}, "changes": {"from": "GaN with Gd on 33.3% of the cation sites, as a (0001) film at 0% biaxial strain", "the wurtzite phase's static permittivity along c": {"r²SCAN+rVV10": 1.38, "r²SCAN": 1.47, "PBEsol": 1.63, "LDA": 1.47, "methods_agree_on_the_sign": "yes"}, "the wurtzite phase's e33, in C/m²": {"r²SCAN+rVV10": 0.32, "r²SCAN": 0.33, "PBEsol": 0.38, "LDA": 0.36, "methods_agree_on_the_sign": "yes"}, "the wurtzite phase's d33 with its plane clamped, in pm/V": {"r²SCAN+rVV10": 1.96, "r²SCAN": 2.09, "PBEsol": 2.47, "LDA": 2.21, "methods_agree_on_the_sign": "yes"}, "the wurtzite phase's thickness coupling kt², in %": {"r²SCAN+rVV10": 2.8, "r²SCAN": 2.9, "PBEsol": 3.5, "LDA": 3.3, "methods_agree_on_the_sign": "yes"}, "the wurtzite phase's C33, in GPa": {"r²SCAN+rVV10": -13, "r²SCAN": -14, "PBEsol": -14, "LDA": -14, "methods_agree_on_the_sign": "yes"}}, "r²SCAN+rVV10_structure_of_the_wurtzite_phase": {"cell_A": [[10.417, 0.0, 0.0], [0.0, 12.028, 0.0], [0.0, 0.0, 10.493]], "fractional_positions": {"Ga": "0.9986 0.0175 0.9986; 0.1676 0.2401 0.0006; 0.9969 0.1564 0.2509; 0.9911 0.0122 0.5046; 0.1419 0.2583 0.5027; 0.9912 0.1732 0.7526; 0.1615 0.4119 0.7536; 0.9891 0.6732 0.2626; 0.1499 0.9279 0.2614; 0.9855 0.4936 0.5149; 0.9918 0.6730 0.7443; 0.1559 0.9234 0.7525; 0.3320 0.1686 0.2682; 0.5105 0.4032 0.2659; 0.5183 0.2466 0.4988; 0.3408 0.4948 0.0120; 0.5035 0.7434 0.9970; 0.5212 0.9199 0.2615; 0.5198 0.7494 0.5080; 0.5092 0.9070 0.7457; 0.8313 0.2445 0.9966; 0.6749 0.1564 0.2639; 0.6800 0.9946 0.5062; 0.8321 0.2480 0.5074; 0.6778 0.1626 0.7444; 0.8285 0.4115 0.7501; 0.6526 0.4963 0.9983; 0.8419 0.9217 0.2627; 0.6832 0.5017 0.5093; 0.8278 0.7499 0.5114; 0.6758 0.6680 0.7499; 0.8434 0.9270 0.7444", "Gd": "0.1560 0.4065 0.2282; 0.9909 0.4946 0.9694; 0.1494 0.7607 0.0063; 0.1500 0.7574 0.4901; 0.3347 0.9967 0.0086; 0.5040 0.2572 0.0101; 0.3427 0.9984 0.4785; 0.3245 0.1639 0.7285; 0.5106 0.4162 0.7337; 0.3442 0.6753 0.2380; 0.3293 0.4894 0.4802; 0.3352 0.6703 0.7502; 0.6716 0.0012 0.9943; 0.8303 0.4078 0.2485; 0.8240 0.7612 0.9858; 0.6765 0.6671 0.2490", "N": "0.9965 0.0026 0.1903; 0.1653 0.2186 0.1893; 0.9893 0.1695 0.4404; 0.1299 0.4113 0.4429; 0.9999 0.0127 0.6905; 0.1354 0.2608 0.6890; 0.9991 0.1774 0.9411; 0.1859 0.4038 0.9579; 0.9886 0.5271 0.1832; 0.1502 0.7640 0.2322; 0.9699 0.6515 0.4517; 0.1410 0.9397 0.4425; 0.9959 0.4993 0.7107; 0.1472 0.7620 0.7122; 0.9903 0.6705 0.9251; 0.1470 0.9383 0.9377; 0.3417 0.0010 0.2354; 0.5050 0.2392 0.2280; 0.3276 0.1942 0.4590; 0.5310 0.4081 0.4571; 0.3344 0.9746 0.7013; 0.5226 0.2333 0.6851; 0.3251 0.1719 0.9430; 0.4928 0.4321 0.9450; 0.3521 0.4818 0.2160; 0.5156 0.7760 0.1803; 0.3525 0.6802 0.4625; 0.5356 0.9037 0.4454; 0.3115 0.4888 0.6940; 0.5274 0.7519 0.6914; 0.3365 0.6583 0.9814; 0.5034 0.8922 0.9283; 0.6771 0.0008 0.2126; 0.8342 0.2248 0.1849; 0.6764 0.1593 0.4503; 0.8314 0.4102 0.4648; 0.6743 0.9986 0.6962; 0.8327 0.2496 0.6934; 0.6797 0.1746 0.9282; 0.8018 0.4024 0.9407; 0.6476 0.4857 0.1850; 0.8522 0.7694 0.2007; 0.6739 0.6629 0.4613; 0.8401 0.9166 0.4525; 0.6939 0.5136 0.6928; 0.8338 0.7589 0.7010; 0.6495 0.6520 0.9400; 0.8565 0.9380 0.9270"}}, "run_times": ["one phase's search with PET-MAD, and its r²SCAN+rVV10 relaxations in our DFT code, 2 runs (96 atoms): 214 to 396 s each on 4 vCPUs (AMD EPYC).", "one phase's r²SCAN+rVV10 relaxations in our DFT code as a clamped film, with starts and steps from PET-MAD (96 atoms): 305 s on 8 vCPUs (Intel Xeon).", "r²SCAN+rVV10 relaxations and responses to fields and strains, for 1 phase, in our DFT code (96 atoms): 5,210 s on 16 vCPUs (AMD EPYC).", "the phases relaxed again in r²SCAN, in our DFT code, with steps from PET-MAD (96 atoms): 159 s on 8 vCPUs (Intel Xeon).", "r²SCAN relaxations and responses to fields and strains, for 1 phase, in our DFT code (96 atoms): 5,405 s on 16 vCPUs (Intel Xeon).", "the phases relaxed again in PBEsol, in our DFT code, with steps from PET-MAD (96 atoms): 80 s on 8 vCPUs (Intel Xeon).", "PBEsol relaxations and responses to fields and strains, for 1 phase, in our DFT code (96 atoms): 3,211 s on 16 vCPUs (AMD EPYC).", "the phases relaxed again in LDA, in our DFT code, with steps from PET-MAD (96 atoms): 78 s on 8 vCPUs (Intel Xeon).", "LDA relaxations and responses to fields and strains, for 1 phase, in our DFT code (96 atoms): 7,221 s on 16 vCPUs (Intel Xeon).", "HSE06 single points in our DFT code, with a search for lower electronic states (96 atoms): 1,005 s on 16 vCPUs (Intel Xeon)."]}